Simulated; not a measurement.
{"formula": "Rb2PbZnCl6", "space_group": "R-3", "property": "relaxed structure and formation energy", "method": {"name": "r²SCAN+rVV10", "program": "dft"}, "notes": ["A learned potential took the relaxation's first steps, and DFT finished it. No distortion of lower symmetry was looked for, except any that an order of spins or orbitals brings, so the crystal may be unstable against one.", "The values with spin–orbit coupling rest on a further run, with no atom moved. All the others leave it out. In our tests on four compounds of Pb, formation energies lay 0.12 eV per atom below measured enthalpies on average without the coupling, and 0.03 below with it.", "The hull is built from a list of measured and predicted phases of these elements, in the same method. Most of those were relaxed by a learned potential and then loosely by DFT, which in a few left the potential's cell as it was.", "Without spin–orbit coupling, which lowers free atoms of Tl, Pb, Bi and Po, the cohesive energy is too high.", "The formation energy is relative to bcc Rb, fcc Pb, hcp Zn and Cl₂ molecules.", "Our list of phases has no other structure of this formula, so none was compared.", "Without spin–orbit coupling, the gap in r²SCAN+rVV10 of a halide of Tl or Pb is typically about 10% too narrow.", "With spin–orbit coupling a gap in r²SCAN+rVV10 is usually too narrow, so it needn't be nearer the real one than the gap without."], "values": {"formation_energy_eV_per_atom": -1.781, "energy_above_hull_meV_per_atom": 52, "cohesive_energy_eV_per_atom": 3.21, "band_gap_eV": 3.21, "gap_is_direct": false, "least_direct_gap_eV": 3.91, "density_g_per_cm3": 3.85, "volume_Å3_per_atom": 28.27, "magnetic_order": "none", "formation_energy_with_spin_orbit_eV_per_atom": -1.75, "band_gap_with_spin_orbit_eV": 2.93, "least_direct_gap_with_spin_orbit_eV": 3.61, "dimensions_of_bonding": 3, "is_polar": false, "nearest_neighbours_Å": {"Zn–Cl": 2.45, "Pb–Cl": 2.83, "Rb–Cl": 3.3}, "neighbours": {"Rb": "9 Cl (3 at 3.30, 3 at 3.57 and 3 at 3.77 Å) [3 more Cl at 4.18 Å]", "Pb": "6 Cl at 2.83 Å [PbCl₆ octahedron, angles 87 to 93°]", "Zn": "6 Cl at 2.45 Å [ZnCl₆ octahedron]", "Cl": "1 Zn at 2.45 Å, 1 Pb at 2.83 Å (Zn–Cl–Pb 161°) and 3 Rb (1 at 3.30, 1 at 3.57 and 1 at 3.77 Å)"}, "lowest_mixture_of_other_formulas": [{"formula": "Rb2ZnCl4", "space_group": "Pnma", "share_of_atoms": 0.7, "formation_energy_eV_per_atom": -1.991, "structure_is_from": "the Materials Project"}, {"formula": "PbCl2", "space_group": "Pnma", "share_of_atoms": 0.3, "formation_energy_eV_per_atom": -1.464, "structure_is_from": "the Materials Project"}], "energy_above_that_mixture_meV_per_atom": 52}, "structure": {"cell": {"a": 7.461, "c": 17.59}, "sites": [["Rb", "6c", 0, 0, 0.2535], ["Pb", "3a", 0, 0, 0], ["Zn", "3b", 0, 0, 0.5], ["Cl", "18f", 0.0285, 0.4553, 0.2459]], "relaxed_in": "r²SCAN+rVV10", "before_relaxation": {"source": "a calculated one from the Alexandria database", "space_group": "R-3", "cell": {"a": 7.575, "c": 18.072}, "sites": [["Rb", "6c", 0, 0, 0.2548], ["Pb", "3a", 0, 0, 0], ["Zn", "3b", 0, 0, 0.5], ["Cl", "18f", 0.0272, 0.4558, 0.2456]]}}, "notes_on_the_results": {"notes": ["Through its 6 Cl, Pb shares corners with 6 Zn. Through its 6 Cl, Zn shares corners with 6 Pb. That count leaves out Rb.", "No moments survive from a start with parallel spins.", "The band gap is indirect, from the zone-boundary point k = (0, 0.5, 1) to the zone-boundary point k = (0.5, 0, 0.5). The least direct gap lies at a point near k = (0.41, 0.1, 0.75). Here k is in the reciprocal axes of the conventional cell."], "on_the_method": {"known_error": "On compounds with a large volume per atom in our tests, it missed measured formation enthalpies by 0.06 eV per atom and volumes by 1.7% on average. Its competing phases and elements may have used any of our builds. Put on one zero, their energies agreed within 0.13 meV per atom in nine of ten, but about one magnetic run in fifty ended in another state."}}, "run_times": {"relaxation_and_ground_state": ["The learned potential PET-MAD, first guess at the structure, which DFT may not use (10 atoms): 13 s on 4 vCPUs (AMD EPYC).", "r²SCAN+rVV10 single point, 3 runs (10 atoms): from 11 s (3×3×3 k-mesh) to 19 s (3×3×3 k-mesh, spin-polarised) on 4 vCPUs (Intel Xeon), summing to 46 s.", "r²SCAN+rVV10 relaxation (10 atoms, 3×3×3 k-mesh, 5 steps): 10 s on 4 vCPUs (Intel Xeon).", "r²SCAN+rVV10 single point with band energies (10 atoms, 50 k-points, bands at 42 k-points): 6 s on 16 vCPUs (Intel Xeon).", "r²SCAN+rVV10 single point with band energies, 3 runs (10 atoms, 50 k-points): from 10 s to 15 s (both of those: bands at 15 k-points) on 4 vCPUs (Intel Xeon), summing to 40 s.", "r²SCAN+rVV10+SOC single point with band energies, 2 runs (10 atoms, 3×3×3 k-mesh): 11 s (with a search for the band edges over many further k-points) and 12 s (bands at 10 k-points) on 16 vCPUs (Intel Xeon).", "Together these used 15 vCPU-minutes."]}}